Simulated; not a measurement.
{"formula": "CaPtGa", "space_group": "P-62m", "property": "relaxed structure and formation energy", "method": {"name": "r²SCAN", "program": "our DFT code", "known_error": "On alloys and other crystals with few anions or none in our tests, it missed measured formation enthalpies by 0.05 eV per atom and volumes by 1.5% on average. Its competing phases and elements may have used any of our builds. Put on one zero, their energies agreed within 0.13 meV per atom in nine of ten, but about one magnetic run in fifty ended in another state."}, "notes": ["A learned potential took the relaxation's first steps, and DFT finished it. No distortion of lower symmetry was looked for, except any that an order of spins or orbitals brings, so the crystal may be unstable against one.", "The values with spin–orbit coupling rest on a further run, with no atom moved. All the others leave it out. In our tests on six compounds, our DFT code and VASP differed by 0.01 eV per atom on average in the coupling's effect on the formation energy.", "The hull is built from a list of measured and predicted phases of these elements, in the same method. Most of those were relaxed by a learned potential and then loosely by DFT, which in a few left the potential's cell as it was.", "In our tests the cohesive energies of 22 transition metals missed by 0.4 eV per atom on average, and a compound carries its elements' errors in proportion.", "The states at the Fermi level are averaged over about 0.1 eV.", "A label such as Pt1 counts that element's sites, in the structure's order.", "The formation energy is relative to fcc Ca, fcc Pt and α-Ga."], "structure": {"cell": {"a": 7.03, "c": 4.139}, "sites": [["Ca", "3f", 0.4147, 0, 0], ["Pt", "1a", 0, 0, 0], ["Pt", "2d", "1/3", "2/3", 0.5], ["Ga", "3g", 0.7576, 0, 0.5]], "relaxed_in": "r²SCAN", "before_relaxation": {"source": "a calculated one from the Open Quantum Materials Database", "space_group": "P-62m", "cell": {"a": 7.084, "c": 4.174}, "sites": [["Ca", "3f", 0.4147, 0, 0], ["Pt", "1a", 0, 0, 0], ["Pt", "2d", "1/3", "2/3", 0.5], ["Ga", "3g", 0.7555, 0, 0.5]]}}, "values": {"formation_energy_eV_per_atom": -0.932, "energy_above_hull_meV_per_atom": 57, "cohesive_energy_eV_per_atom": 4.47, "band_gap_eV": 0.0, "states_at_fermi_level_per_eV_per_atom": 0.43, "unenhanced_sommerfeld_coefficient_mJ_per_K2_per_mol_of_atoms": 1.01, "density_g_per_cm3": 8.57, "volume_Å3_per_atom": 19.68, "magnetic_order": "none", "formation_energy_with_spin_orbit_eV_per_atom": -0.903, "band_gap_with_spin_orbit_eV": 0.0, "states_at_fermi_level_with_spin_orbit_per_eV_per_atom": 0.46, "dimensions_of_bonding": 3, "is_polar": false, "nearest_neighbours_Å": {"Pt–Ga": 2.68, "Ca–Pt": 2.92}, "neighbours": {"Ca": "5 Pt (1 at 2.92 and 4 at 2.96 Å) and 6 Ga (2 at 3.18 and 4 at 3.27 Å)", "Pt1": "6 Ga at 2.68 Å and 3 Ca at 2.92 Å", "Pt2": "3 Ga at 2.72 Å and 6 Ca at 2.96 Å", "Ga": "4 Pt (2 at 2.68 and 2 at 2.72 Å), 2 Ga at 2.95 Å and 6 Ca (2 at 3.18 and 4 at 3.27 Å)"}, "shortest_distances_of_other_pairs_Å": {"Ca–Ca": 3.66}, "lowest_mixture_of_other_formulas": [{"formula": "Ca2Pt2Ga", "space_group": "C2/c", "share_of_atoms": 0.556, "formation_energy_eV_per_atom": -1.052, "structure_is_from": "the Materials Project"}, {"formula": "CaPtGa2", "space_group": "Cmcm", "share_of_atoms": 0.444, "formation_energy_eV_per_atom": -0.853, "structure_is_by_analogy": true}], "energy_above_that_mixture_meV_per_atom": 32}, "measured": ["Measured on CaGaPt (Pnma): volume 20.14 Å³/atom (diffraction)."], "notes_on_the_results": {"notes": ["The crystal lies 57 meV per atom above another structure of this formula, a measured one (COD 1527281) in space group Pnma. That structure has a formation energy of −0.989 eV per atom and 19.8 Å³ per atom, and is listed with 12 atoms in its primitive cell. On its own mesh of k-points, that structure's gap is zero in r²SCAN.", "No lower state came from starting with parallel spins."]}, "run_times": {"relaxation_and_ground_state": ["The learned potential PET-MAD, first guess at the structure, which DFT may not use (9 atoms): 11 s on 4 vCPUs (AMD EPYC).", "Our DFT code, r²SCAN single point, 5 runs (9 atoms): from 9 s (225 k-points, light settings) to 17 s (588 k-points) on 4 vCPUs (AMD EPYC), summing to 65 s.", "Our DFT code, r²SCAN relaxation (9 atoms, 243 k-points, 6 steps): 16 s on 4 vCPUs (AMD EPYC).", "Our DFT code, r²SCAN single point with band energies (9 atoms, 360 k-points, bands at 134 k-points): 18 s on 16 vCPUs (Intel Xeon).", "Our DFT code, r²SCAN single point with density of states (9 atoms, 112 k-points, 896-point k-mesh for the density of states): 13 s on 4 vCPUs (AMD EPYC).", "Our DFT code, r²SCAN+SOC single point with density of states (9 atoms, 112 k-points, 896-point k-mesh for the density of states): 15 s on 16 vCPUs (AMD EPYC).", "Together these used 16 vCPU-minutes."]}}